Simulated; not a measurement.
{"formula": "Ag2CdGeTe4", "space_group": "I-42m", "property": "refractive index and optical absorption", "method": {"name": "r²SCAN+rVV10 by independent particles, moved to HSE06's gap, without excitons, local fields, phonons or spin–orbit coupling", "program": "dft"}, "notes": ["The remaining notes are on the crystal's structure and ground state.", "r²SCAN+rVV10 puts Cu's and Ag's filled d levels too high, so such a compound's gap is typically 0.6 to 1.1 eV too narrow, and can close."], "caution": "Some of these results are doubtful; see the notes after them.", "structure": {"cell": {"a": 6.323, "c": 12.663}, "sites": [["Ag", "4d", 0, 0.5, 0.25], ["Cd", "2a", 0, 0, 0], ["Ge", "2b", 0, 0, 0.5], ["Te", "8i", 0.2335, 0.2335, 0.3756]], "relaxed_in": "r²SCAN+rVV10", "starting_structure": "a calculated one from the Open Quantum Materials Database"}, "values": {"refractive_index_at_589_nm": null, "onset_of_direct_absorption_at_1_per_μm_eV": null}, "ground_state": {"method": "r²SCAN+rVV10", "program": "dft", "energy_above_hull_meV_per_atom": 12, "magnetic_order": "none"}, "notes_on_the_results": {"notes": ["The unshifted direct gap is under 0.15 eV. The dipoles grow as one over that gap, and a shift doesn't shrink them, so the absorption near the edge can be far too high. So none of the figures in these notes is given as a value.", "Optical spectrum by independent particles, in the DFT code with r²SCAN+rVV10, without excitons, local fields, phonons or spin–orbit coupling. Every transition is moved up by 0.46 eV, which makes the least direct gap 0.56 eV, as in HSE06. That is also its band gap.", "The transition across r²SCAN+rVV10's least direct gap, at Γ, is allowed: its Kane energy 2|p|²/m is 3.71 eV, as a mean over polarisations (5.6 across c and 0.00 along c). That is summed over the 2 transitions within about 0.03 eV of the lowest.", "Averaged over polarisations, absorption reaches 1 per μm (10⁴ cm⁻¹) at 0.58 eV, which is 0.02 eV above the band gap of 0.56 eV, and 10 per μm at 1.45 eV. At 589 nm (2.10 eV) it is 23 per μm.", "Some polarisation reaches 1 per μm at 0.56 eV, and at 0.75 eV all of them do, a spread of 0.18 eV. By axis, it is first reached at 0.56 eV across c and 0.75 eV along c.", "Up to 8 eV, the mean ε₂ has peaks of 7.2 at 1.9 eV and 11 at 4.6 eV.", "With the ions held, the mean permittivity is 11.17 in the static limit, for a long-wave index of 3.34 and a birefringence of 0.098. At 589 nm the mean refractive index is 2.79 (2.74 across c and 2.96 along c), with a birefringence of 0.223. That photon's energy lies above the direct gap, so the index there is the real part of a complex one, and can change fast with the wavelength. The mean index doesn't rise from 656 nm to 486, where it is 3.29 and 2.81, so it has no Abbe number.", "Sunlight (AM1.5G) offers 64.5 mA/cm² above the band gap of 0.56 eV, of which a film 500 nm thick on a mirror, with no reflection at its front, absorbs 62.3. With only the radiative loss of a perfect absorber with that gap, the film's efficiency would be 16.7%.", "The shift exceeds the gap that it corrects, so the strength of the absorption near the edge is uncertain. If p, d or f levels of Te form a band edge, spin–orbit coupling mixes them, which can shrink the spread between polarisations."], "on_the_method": {"known_error": "Our tests don't cover a spectrum that fails its checks."}}, "run_times": {"this_property": ["HSE06 single point with band energies, 2 runs (8 atoms, 75 k-points): 37 s (bands at 3 k-points) and 42 s (bands at 2 k-points) on 16 vCPUs (AMD EPYC).", "HSE06 single point (8 atoms, 75 k-points): 45 s on 16 vCPUs (AMD EPYC).", "r²SCAN+rVV10 single point with independent-particle optics, 2 runs (8 atoms, 245 k-points): 52 s (1 k-point for the optics, 12 empty bands) and 21 min (45 empty bands) on 4 vCPUs (AMD EPYC).", "Together these used 2.0 vCPU-hours."]}}